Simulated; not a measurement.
{"formula": "Ba7Mn8V2O10F23", "space_group": "Cmmm", "property": "relaxed structure and formation energy", "method": {"name": "r²SCAN+U (U = 1.7 eV on Mn and 1 eV on V)", "program": "dft", "known_error": "On oxides and halides with a U in our tests, it missed measured formation enthalpies by 0.03 eV per atom and volumes by 1% on average. Its competing phases and elements may have used any of our builds. Put on one zero, their energies agreed within 0.13 meV per atom in nine of ten, but about one magnetic run in fifty ended in another state."}, "notes": ["A learned potential took the relaxation's first steps, and DFT finished it. No distortion of lower symmetry was looked for, except any that an order of spins or orbitals brings, so the crystal may be unstable against one.", "The hull is built from a list of measured and predicted phases of these elements, in the same method. Most of those were relaxed by a learned potential and then loosely by DFT, which in a few left the potential's cell as it was.", "The energies of the metals with a U, and of O₂, F₂ and Cl₂, each have a shift that is fitted to measured formation enthalpies.", "In our tests on fluorides of Cr and Co, the method favoured the metal's higher valence by about 0.2 eV per metal atom, which bears on the energy above the hull.", "The states at the Fermi level are averaged over about 0.1 eV.", "A label such as Ba1 counts that element's sites, in the structure's order.", "The formation energy is relative to bcc Ba, Mn's fitted energy, V's fitted energy, O₂'s fitted energy and F₂'s fitted energy.", "Our list of phases has no other structure of this formula, so none was compared.", "r²SCAN+U can choose the wrong magnetic order, or give one to a crystal that really has none."], "caution": "Some of these results are doubtful; see the notes after them.", "values": {"formation_energy_eV_per_atom": -3.249, "energy_above_hull_meV_per_atom": 0, "band_gap_eV": 0.0, "states_at_fermi_level_per_eV_per_atom": 0.07, "unenhanced_sommerfeld_coefficient_mJ_per_K2_per_mol_of_atoms": 0.16, "density_g_per_cm3": 4.78, "volume_Å3_per_atom": 14.58, "magnetic_order": "ferrimagnetic", "kind_of_order_is_decided_in_this_method": false, "net_moment_μB_per_formula_unit": 17.0, "dimensions_of_bonding": 3, "is_polar": false, "nearest_neighbours_Å": {"V–O": 1.69, "Mn–O": 1.9, "Mn–F": 2.0, "Ba–F": 2.61}, "neighbours": {"Ba1": "12 F (8 at 2.79, 2 at 2.86 and 2 at 3.01 Å) [BaF₁₂ cuboctahedron]", "Ba2": "11 F at 2.72 to 3.01 Å", "Ba3": "7 F at 2.61 to 3.18 Å and 4 O (2 at 2.83 and 2 at 3.25 Å)", "Mn1": "4 F at 2.14 Å and 2 O at 2.15 Å [MnF₄O₂ octahedron, angles 86 to 94°]", "Mn2": "1 O at 1.90 Å and 5 F (4 at 2.05 and 1 at 2.13 Å) [MnOF₅ octahedron, angles 80 to 100°]", "Mn3": "6 F (1 at 2.00, 1 at 2.06 and 4 at 2.16 Å) [MnF₆ octahedron, angles 83 to 97°]", "Mn4": "4 O (2 at 1.92 and 2 at 2.00 Å) and 2 F at 2.04 Å [MnO₄F₂ octahedron, angles 78 to 99°]", "V": "4 O (2 at 1.69 and 2 at 1.76 Å) [VO₄ tetrahedron]", "O1": "3 Mn (1 at 1.90 and 2 at 1.92 Å)", "O2": "1 V at 1.76 Å, 1 Mn at 2.00 Å (V–O–Mn 124°) and 2 Ba at 2.83 Å", "O3": "1 V at 1.69 Å, 1 Mn at 2.15 Å (V–O–Mn 159°) and 2 Ba at 3.25 Å", "F1": "2 Mn at 2.13 Å (180° apart) and 4 Ba (2 at 2.93 and 2 at 3.01 Å)", "F2": "2 Mn at 2.04 Å (102° apart) and 2 Ba at 3.09 Å", "F3 and F6": "1 Mn at 2.05 to 2.06 Å and 3 Ba at 2.61 to 3.01 Å", "F4": "1 Mn at 2.00 Å and 2 Ba at 2.62 Å", "F5": "2 Mn at 2.14 and 2.16 Å (144° apart) and 2 Ba at 2.76 and 2.81 Å"}, "shortest_distances_of_other_pairs_Å": {"Mn–Mn": 2.85, "Mn–V": 3.32, "Ba–Mn": 3.61, "Ba–V": 3.7}, "lowest_mixture_of_other_formulas": [{"formula": "BaMnF4", "space_group": "Cmc2_1", "share_of_atoms": 0.36, "formation_energy_eV_per_atom": -3.58, "structure_is_from": "the Materials Project"}, {"formula": "Mn2V2O7", "space_group": "C2/m", "share_of_atoms": 0.22, "formation_energy_eV_per_atom": -2.33}, {"formula": "BaF2", "space_group": "Fm-3m", "share_of_atoms": 0.18, "formation_energy_eV_per_atom": -4.197, "structure_is_from": "the Materials Project"}, {"formula": "BaMnF5", "space_group": "P2_12_12_1", "share_of_atoms": 0.14, "formation_energy_eV_per_atom": -3.454, "structure_is_from": "the Materials Project"}, {"formula": "Mn2O3", "space_group": "Pbca", "share_of_atoms": 0.1, "formation_energy_eV_per_atom": -2.018, "structure_is_from": "the Materials Project"}], "energy_above_that_mixture_meV_per_atom": -7}, "structure": {"cell": {"a": 10.652, "b": 22.743, "c": 6.019}, "sites": [["Ba", "2a", 0, 0, 0], ["Ba", "4j", 0, 0.1286, 0.5], ["Ba", "8p", 0.202, 0.3696, 0], ["Mn", "4f", 0.25, 0.25, 0.5], ["Mn", "4h", 0.2003, 0, 0.5], ["Mn", "4i", 0, 0.2162, 0], ["Mn", "4l", 0, 0.5, 0.2635], ["V", "4j", 0, 0.368, 0.5], ["O", "4h", 0.3788, 0, 0.5], ["O", "8n", 0, 0.4122, 0.2609], ["O", "8q", 0.1325, 0.3268, 0.5], ["F", "2d", 0, 0, 0.5], ["F", "4g", 0.379, 0, 0], ["F", "4i", 0, 0.1255, 0], ["F", "4i", 0, 0.304, 0], ["F", "16r", 0.1433, 0.2052, 0.2504], ["F", "16r", 0.1672, 0.0632, 0.2642]], "relaxed_in": "r²SCAN+U (U = 1.7 eV on Mn and 1 eV on V)", "before_relaxation": {"source": "a calculated one from the Open Quantum Materials Database", "space_group": "Cmmm", "cell": {"a": 10.621, "b": 22.52, "c": 5.953}, "sites": [["Ba", "2a", 0, 0, 0], ["Ba", "4j", 0, 0.1289, 0.5], ["Ba", "8p", 0.2022, 0.3687, 0], ["Mn", "4f", 0.25, 0.25, 0.5], ["Mn", "4h", 0.2002, 0, 0.5], ["Mn", "4i", 0, 0.2161, 0], ["Mn", "4l", 0, 0.5, 0.2596], ["V", "4j", 0, 0.3677, 0.5], ["O", "4h", 0.3781, 0, 0.5], ["O", "8n", 0, 0.4117, 0.2541], ["O", "8q", 0.1357, 0.3263, 0.5], ["F", "2d", 0, 0, 0.5], ["F", "4g", 0.3732, 0, 0], ["F", "4i", 0, 0.1244, 0], ["F", "4i", 0, 0.3044, 0], ["F", "16r", 0.1434, 0.2052, 0.2489], ["F", "16r", 0.1678, 0.0638, 0.2631]]}}, "notes_on_the_results": {"notes": ["Through its 12 F, Ba1 shares faces with 8 Ba and 4 Mn, and corners with 2 Ba and 2 Mn. Through its 11 F, Ba2 shares faces with 6 Ba and 4 Mn, edges with 2 Mn, and corners with 3 Ba. Through its 4 O and 7 F, Ba3 shares faces with 4 Ba and 1 Mn, edges with 4 Mn and 2 V, and corners with 4 Ba and 3 Mn. Through its 0 to 4 O and 2 to 6 F, each Mn shares faces with 0 to 4 Ba, edges with 0 to 6 Ba and 0 to 2 Mn, and corners with 0 to 4 Ba, 2 to 4 Mn (Mn–F/O–Mn 132 to 180°) and 0 to 2 V. Through its 4 O, V shares edges with 4 Ba, and corners with 4 Mn.", "The magnetic order is undecided, since the lowest states are too close to rank with confidence.", "Occupations of the d shells' natural orbitals, out of 1 for each spin, with U = 1.7 eV on Mn and 1 eV on V: Mn1, majority 1.00 × 2, 0.99 × 2, 0.98 and minority 0.08, 0.07, 0.03 × 2, 0.02; Mn2, majority 1.00 × 2, 0.99, 0.98, 0.77 and minority 0.12, 0.09, 0.05, 0.04, 0.03; Mn3, majority 1.00 × 3, 0.99 × 2 and minority 0.08, 0.06, 0.03 × 2, 0.02; Mn4, majority 0.99 × 3, 0.75, 0.72 and minority 0.18, 0.17, 0.07 × 2, 0.05. Other sites are left out.", "The electrons with a U may settle in several states, and this is the lowest that a search found in this cell.", "Its Fermi level lies about 0.2 eV above a gap of about 0.4 eV, with 1 electron between them for every 50 atoms, and about 0.8 eV below a gap of about 1.2 eV, with 3 holes between them for every 50 atoms.", "The crystal comes out as a metal with its U, which suits insulators: a U favours moments, and an order of charges or orbitals that would open a gap can be missed."]}, "run_times": {"relaxation_and_ground_state": ["The learned potential PET-OMat, first guess at the structure, which DFT may not use (50 atoms): 13 s on 4 vCPUs (AMD EPYC).", "r²SCAN+U single point, 92 runs (spin-polarised): from 18 s (50 atoms, 9 k-points, light settings) to 3.1 min (100 atoms, 32 k-points) on 16 vCPUs, summing to 1.8 h.", "r²SCAN+U search for the lowest filling of the orbitals, 2 runs (50 atoms, 9 k-points, spin-polarised, light settings): 30 s to 3.5 min each on 16 vCPUs (AMD EPYC).", "r²SCAN+U relaxation, 5 runs (spin-polarised): from 97 s (50 atoms, 32 k-points, 8 steps) to 12 min (100 atoms, 32 k-points, 9 steps) on 16 vCPUs (AMD EPYC), summing to 20 min.", "r²SCAN+U single point with band energies, 2 runs (50 atoms, 120 k-points, spin-polarised): 63 s (bands at 8 k-points) and 3.4 min (bands at 77 k-points) on 16 vCPUs (AMD EPYC).", "Together these used 36 vCPU-hours."]}}